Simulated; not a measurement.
{"material": "amorphous SiO₂/largely crystalline HfO₂ with an oxide layer of 75% In and 25% Mg", "family": "dipole layers between amorphous silica and largely crystalline hafnia", "design": {"dopant": "Mg", "codopant": "In", "share": 75}, "added_cations_1e14_per_cm2": {"In": 5.44, "Mg": 1.81}, "method": "Learned potentials made this structure. NEP89 quenched the two films, and PET-MAD relaxed them, and then, with every mass set to 25 u, melted the middle of the stack at 5000 K, held it at 3200 K for 4.5 ps, cooled it to 1400 K in 9 ps and then to 100 K, and relaxed it. r²SCAN at 500 eV (PAW, Γ point, dipole correction) then relaxed it for up to 12 steps, towards 0.12 eV/Å. Atoms tagged 0 stayed where the potentials put them, and those tagged 2 moved as one body. The undoped stacks' and crystalline oxides' values were calculated beforehand in the DFT code, with the same PAW files. A threshold shift is the vacuum step of a blank, which is the same stack with a layer of HfO₂, less this stack's.", "check_against_measurements": "This method missed its check: for six elements, differences between mean shifts were 0.32 V off, where 0.25 was allowed and predicting no change gives 0.44. That supports a large change's direction, and not its size. The other quantities are unchecked. No measured shift was compared for In.", "limits": "There is no silicon channel, gate metal or fixed charge, and the layer was put at the interface by hand. The potentials have no explicit long-range electrostatics. PET-MAD's energies favour large dipoles more than r²SCAN's do, so it probably exaggerates differences between layers. The slab's free faces can set its gap. The melt's height is fixed by an assumed volume for each oxide, which the added thickness mostly repeats.", "note": "This is one small glass. Its step scatters from glass to glass by 0.6 to 1.2 V, depending on the layer, so only the mean of many is a prediction. A state's shares are as the DFT code divides it among the atoms, and another division would give other shares.", "zero_of_the_shifts": "The blank only adds HfO₂ to HfO₂, which should shift nothing, yet its vacuum step lies 0.26 ± 0.05 V from that of the stack with no layer, for an unknown cause. So the zero of these shifts is unsure by about that much, and those from the blank were mostly more negative than the measured ones.", "threshold_shift_of_all_cells_V": {"mean": -0.276, "standard_error": 0.065, "cells": 128, "mean_from_the_stack_with_no_layer": -0.012}, "r2SCAN": {"vacuum_step_hafnia_less_silica_eV": -2.342, "slab_gap_eV": 3.114, "highest_filled_state_shares": {"Si": 0.01, "O": 0.95, "Hf": 0.02, "In": 0.02, "Mg": 0.0}, "lowest_empty_state_shares": {"Si": 0.05, "O": 0.55, "Hf": 0.04, "In": 0.36, "Mg": 0.0}, "threshold_shift_V": 0.648, "largest_force_left_eV_per_angstrom": 0.194, "dopants": {"In": {"effective_coordination_number": 4.45, "oxygen_bond_angstrom": 2.126, "share_of_its_oxygens_on_Si": 0.43, "share_of_its_oxygens_on_Hf": 0.62}, "Mg": {"effective_coordination_number": 5.57, "oxygen_bond_angstrom": 2.066, "share_of_its_oxygens_on_Si": 0.08, "share_of_its_oxygens_on_Hf": 1.0}}, "Si_O_Si_bridges": 41, "oxygens_on_one_Si": 14, "O_O_bonds": 0}, "structure_from_the_learned_potentials": {"cell_angstrom": [10.5, 10.5, 29.0], "elements": "Si O O O O O Si O O O O O Si Si O Si O O O Si O O O Si O Si Si Si O O Si Si O Si Si Si O O O Si Si O Si O O Si O O O O O Si O Si O O O O Si O Si O Si O O O O O O O O O O O O O O O Hf Hf O O O O O Hf Hf Hf Hf O O O O O O O Hf O Hf Hf O Hf O Hf Hf O O O O O Hf O O O O O O Hf O O O Hf O O Hf Hf O Hf O O Hf O Hf Hf O Hf O O O O O O Hf Hf O In In O O O In O O O O Mg O In In O O In Mg", "tags": "1101111100111111100001001000011101100010000010000010101010100010111001111112221212212121112122112122222122211121121221121211111222122122111222111111111111111111111", "positions_angstrom": [[9.929, 1.297, 11.76], [2.378, 5.875, 10.755], [5.498, 1.942, 7.89], [8.981, 7.422, 11.508], [6.562, 0.234, 14.006], [3.631, 7.983, 9.934], [2.549, 6.877, 9.496], [1.693, 4.786, 12.99], [8.62, 5.064, 6.79], [3.021, 6.167, 8.096], [5.754, 1.785, 12.03], [9.641, 4.874, 11.636], [4.936, 8.654, 10.6], [7.006, 1.499, 13.067], [0.079, 10.339, 11.755], [4.615, 6.698, 16.268], [6.976, 5.63, 11.648], [2.45, 4.68, 5.887], [6.457, 4.384, 8.119], [3.416, 8.642, 6.351], [3.221, 0.674, 7.53], [8.292, 5.821, 9.384], [1.993, 8.897, 7.147], [6.089, 3.212, 7.067], [6.433, 6.74, 13.976], [8.752, 9.887, 7.412], [2.376, 6.126, 6.581], [6.188, 8.374, 7.902], [5.011, 3.895, 6.064], [3.892, 1.753, 10.03], [2.706, 6.006, 12.34], [2.718, 0.996, 14.065], [9.232, 0.253, 6.112], [8.486, 5.965, 11.024], [0.068, 4.147, 12.76], [0.744, 7.982, 7.673], [3.233, 3.182, 7.882], [9.786, 8.64, 7.584], [1.104, 7.572, 9.209], [7.53, 5.58, 7.906], [8.826, 3.444, 6.691], [0.48, 1.343, 7.73], [0.002, 1.269, 6.17], [3.533, 9.895, 5.32], [4.542, 10.085, 11.194], [3.462, 3.5, 6.283], [7.404, 2.807, 6.22], [4.726, 8.61, 7.284], [8.807, 0.345, 8.731], [3.287, 2.171, 5.376], [4.304, 5.691, 12.572], [3.953, 1.818, 8.431], [9.208, 7.15, 17.787], [2.821, 0.724, 5.923], [1.184, 5.117, 16.539], [9.991, 2.781, 5.763], [7.32, 2.825, 13.972], [9.069, 2.975, 8.233], [5.83, 6.405, 12.528], [6.768, 6.92, 7.484], [9.789, 1.638, 8.79], [0.836, 6.633, 6.743], [4.367, 1.16, 11.476], [7.237, 9.408, 7.238], [5.486, 7.834, 11.848], [10.197, 1.927, 10.286], [8.346, 1.232, 12.171], [3.229, 7.18, 5.67], [1.272, 0.677, 5.409], [4.467, 8.253, 15.695], [3.889, 0.026, 14.672], [6.105, 8.667, 9.482], [1.402, 7.31, 18.72], [7.059, 8.972, 16.312], [9.183, 9.626, 14.307], [9.989, 5.3, 23.63], [1.932, 5.306, 23.67], [7.5, 3.558, 21.862], [2.398, 8.891, 17.914], [0.784, 0.05, 23.25], [9.126, 10.498, 17.841], [10.026, 3.55, 21.673], [1.933, 8.799, 23.67], [4.0, 10.481, 17.715], [4.733, 5.312, 23.611], [10.213, 0.14, 19.544], [3.364, 8.804, 22.135], [9.808, 3.54, 19.506], [10.362, 6.512, 16.137], [3.98, 8.755, 19.824], [4.735, 1.811, 23.613], [1.475, 9.849, 19.366], [10.026, 7.052, 21.674], [4.775, 7.056, 21.653], [8.775, 1.717, 20.045], [6.735, 7.37, 18.927], [8.617, 5.308, 22.158], [3.714, 5.78, 15.306], [8.616, 1.808, 22.157], [0.784, 7.052, 23.252], [7.502, 7.06, 21.862], [6.025, 0.06, 23.245], [4.734, 8.809, 23.609], [4.913, 0.176, 19.508], [0.785, 3.551, 23.252], [2.246, 0.052, 21.852], [4.774, 3.555, 21.657], [2.18, 7.435, 12.956], [10.044, 4.347, 14.275], [3.527, 5.345, 20.029], [6.026, 3.559, 23.244], [6.709, 10.236, 18.895], [5.902, 4.973, 19.115], [7.174, 5.309, 23.674], [3.501, 1.724, 19.988], [2.248, 3.555, 21.855], [9.989, 8.808, 23.629], [5.67, 10.305, 15.743], [0.607, 5.002, 19.332], [1.936, 1.801, 23.669], [8.592, 5.322, 16.238], [6.026, 7.059, 23.242], [8.286, 3.512, 18.061], [1.387, 8.05, 16.184], [4.931, 6.889, 19.533], [7.492, 5.645, 18.002], [0.575, 2.038, 18.964], [3.365, 1.804, 22.138], [7.176, 1.811, 23.68], [7.498, 0.061, 21.863], [4.558, 3.535, 19.489], [7.174, 8.811, 23.675], [3.364, 5.307, 22.137], [7.586, 1.487, 18.141], [2.245, 7.055, 21.85], [8.616, 8.81, 22.156], [5.93, 2.085, 19.221], [6.473, 1.422, 16.533], [3.268, 3.547, 17.91], [4.773, 0.058, 21.656], [9.994, 1.801, 23.626], [10.024, 0.048, 21.67], [10.195, 6.912, 19.594], [8.588, 3.49, 15.322], [2.47, 2.265, 15.052], [2.678, 8.636, 14.599], [10.327, 0.126, 15.704], [3.816, 6.905, 17.759], [1.472, 10.413, 14.121], [9.195, 8.781, 19.982], [2.407, 4.258, 15.152], [8.69, 5.402, 19.952], [9.518, 1.981, 15.997], [0.158, 2.524, 12.623], [1.529, 0.06, 16.9], [2.244, 5.416, 18.323], [6.054, 6.089, 16.639], [10.171, 8.6, 12.703], [7.829, 8.039, 14.647], [3.176, 1.436, 12.558], [9.781, 7.137, 14.369], [2.373, 1.665, 17.906], [7.899, 8.828, 18.209]]}, "structure_after_r2SCAN": {"cell_angstrom": [10.5, 10.5, 29.0], "elements": "Si O O O O O Si O O O O O Si Si O Si O O O Si O O O Si O Si Si Si O O Si Si O Si Si Si O O O Si Si O Si O O Si O O O O O Si O Si O O O O Si O Si O Si O O O O O O O O O O O O O O O Hf Hf O O O O O Hf Hf Hf Hf O O O O O O O Hf O Hf Hf O Hf O Hf Hf O O O O O Hf O O O O O O Hf O O O Hf O O Hf Hf O Hf O O Hf O Hf Hf O Hf O O O O O O Hf Hf O In In O O O In O O O O Mg O In In O O In Mg", "tags": "1101111100111111100001001000011101100010000010000010101010100010111001111112221212212121112122112122222122211121121221121211111222122122111222111111111111111111111", "positions_angstrom": [[9.807, 1.062, 11.626], [2.217, 5.574, 10.557], [5.498, 1.942, 7.89], [8.722, 7.197, 11.706], [6.46, -0.353, 13.626], [3.561, 7.796, 10.04], [2.473, 6.758, 9.494], [1.603, 4.336, 12.747], [8.62, 5.064, 6.79], [3.021, 6.167, 8.096], [5.64, 1.588, 12.067], [9.55, 4.672, 11.562], [4.906, 8.456, 10.614], [6.952, 1.035, 12.903], [0.042, 10.152, 11.487], [4.483, 6.037, 15.95], [6.849, 5.307, 11.419], [2.45, 4.68, 5.887], [6.457, 4.384, 8.119], [3.416, 8.642, 6.351], [3.221, 0.674, 7.53], [8.33, 5.81, 9.35], [1.993, 8.897, 7.147], [6.089, 3.212, 7.067], [6.328, 6.233, 13.796], [8.752, 9.887, 7.412], [2.376, 6.126, 6.581], [6.188, 8.374, 7.902], [5.011, 3.895, 6.064], [3.876, 1.642, 10.025], [2.563, 5.57, 12.142], [2.598, 0.354, 13.871], [9.232, 0.253, 6.112], [8.388, 5.757, 10.99], [-0.028, 3.884, 12.661], [0.744, 7.982, 7.673], [3.233, 3.182, 7.882], [9.786, 8.64, 7.584], [1.071, 7.545, 9.215], [7.53, 5.58, 7.906], [8.826, 3.444, 6.691], [0.48, 1.343, 7.73], [0.002, 1.269, 6.17], [3.533, 9.895, 5.32], [4.522, 9.894, 11.176], [3.462, 3.5, 6.283], [7.404, 2.807, 6.22], [4.726, 8.61, 7.284], [8.807, 0.345, 8.731], [3.287, 2.171, 5.376], [4.185, 5.341, 12.285], [3.953, 1.818, 8.431], [9.092, 6.517, 17.436], [2.821, 0.724, 5.923], [1.036, 4.455, 16.338], [9.991, 2.781, 5.763], [7.417, 2.144, 14.003], [9.069, 2.975, 8.233], [5.696, 6.032, 12.336], [6.768, 6.92, 7.484], [9.789, 1.638, 8.79], [0.836, 6.633, 6.743], [4.287, 0.956, 11.441], [7.237, 9.408, 7.238], [5.464, 7.563, 11.815], [10.202, 1.906, 10.286], [8.197, 0.887, 11.862], [3.229, 7.18, 5.67], [1.272, 0.677, 5.409], [4.392, 7.608, 15.458], [3.776, -0.667, 14.35], [6.064, 8.554, 9.493], [1.266, 6.571, 18.553], [7.055, 8.319, 15.834], [9.024, 9.36, 13.886], [9.733, 4.583, 23.257], [1.676, 4.589, 23.296], [7.244, 2.84, 21.488], [2.199, 8.155, 17.688], [0.528, -0.667, 22.877], [8.886, 9.893, 17.452], [9.77, 2.832, 21.299], [1.677, 8.082, 23.296], [3.682, 9.822, 17.426], [4.478, 4.595, 23.238], [9.989, -0.575, 19.188], [3.108, 8.087, 21.762], [9.633, 2.807, 19.112], [10.211, 5.82, 15.722], [3.762, 8.033, 19.463], [4.479, 1.094, 23.24], [1.192, 9.058, 19.128], [9.77, 6.334, 21.3], [4.519, 6.339, 21.279], [8.532, 1.031, 19.682], [6.536, 6.682, 18.542], [8.361, 4.59, 21.784], [3.562, 5.173, 14.945], [8.36, 1.09, 21.784], [0.528, 6.335, 22.878], [7.246, 6.342, 21.488], [5.769, -0.657, 22.871], [4.478, 8.092, 23.236], [4.648, -0.528, 19.158], [0.53, 2.834, 22.878], [1.99, -0.665, 21.478], [4.518, 2.838, 21.283], [2.016, 7.007, 12.73], [9.978, 4.186, 14.184], [3.314, 4.614, 19.663], [5.77, 2.841, 22.871], [6.434, 9.485, 18.516], [5.708, 4.243, 18.783], [6.918, 4.592, 23.301], [3.252, 1.059, 19.619], [1.992, 2.838, 21.481], [9.733, 8.091, 23.256], [5.611, 9.578, 15.33], [0.402, 4.279, 19.076], [1.68, 1.084, 23.296], [8.449, 4.708, 15.993], [5.77, 6.342, 22.868], [8.199, 2.691, 17.525], [1.363, 7.243, 15.996], [4.754, 6.159, 19.18], [7.301, 4.982, 17.656], [0.404, 1.305, 18.638], [3.109, 1.087, 21.764], [6.92, 1.094, 23.306], [7.242, -0.656, 21.49], [4.311, 2.832, 19.117], [6.918, 8.094, 23.302], [3.108, 4.59, 21.764], [7.282, 0.767, 17.875], [1.99, 6.337, 21.477], [8.36, 8.093, 21.782], [5.693, 1.375, 18.96], [6.236, 0.691, 16.236], [3.082, 2.876, 17.441], [4.517, -0.66, 21.283], [9.738, 1.084, 23.252], [9.768, -0.669, 21.297], [9.98, 6.213, 19.231], [8.746, 2.859, 15.237], [2.408, 1.491, 15.047], [2.55, 7.997, 14.458], [10.08, -0.48, 15.48], [3.66, 6.188, 17.437], [1.355, 9.762, 13.841], [8.931, 8.091, 19.608], [2.481, 3.504, 15.265], [8.458, 4.657, 19.548], [10.051, 1.55, 15.678], [-0.152, 2.242, 12.68], [1.244, -0.762, 16.651], [2.017, 4.77, 18.071], [5.853, 5.315, 16.329], [10.334, 8.4, 12.498], [7.822, 7.617, 13.983], [3.039, 1.108, 12.491], [9.858, 6.933, 14.16], [2.119, 0.964, 17.394], [7.713, 8.133, 17.777]]}, "run_times": ["melt and quench of 2 cells with the learned potential PET-MAD, 64 runs (163 atoms): 2,043 to 5,865 s each on 4 vCPUs (AMD EPYC, Intel Xeon).", "r²SCAN relaxation, 128 runs (163 atoms): 87 to 713 s each on 16 vCPUs (AMD EPYC, Intel Xeon).", "HSE06 single point, 4 runs (163 atoms): 634 to 851 s each on 16 vCPUs (AMD EPYC, Intel Xeon)."]}